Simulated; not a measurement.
{"formula": "Na4PdIn3O8", "space_group": "C2/m", "property": "magnetic ground state among collinear orders", "method": {"name": "r²SCAN", "program": "dft", "known_error": "On insulators without a U in our tests, it told rightly whether a magnet has a net moment or is an antiferromagnet in 124 of 135, missed measured ordered moments by 0.4 μB on average, and gave an order to 9 of 22 that really have none. Its competing phases and elements may have used any of our builds. Put on one zero, their energies agreed within 0.13 meV per atom in nine of ten, but about one magnetic run in fifty ended in another state."}, "notes": ["The moments are spins alone, and a site's is that within a sphere whose radius is about 0.4 of its atom's shortest bond.", "A label such as O1 counts that element's sites, in the structure's order."], "caution": "Some of these results are doubtful; see the notes after them.", "values": {"magnetic_order": "antiferromagnetic", "kind_of_order_is_decided_in_this_method": true, "net_moment_μB_per_formula_unit": 0.0, "site_moments_μB": {"Pd": [0.53, -0.53], "O1": [0.15, -0.15]}, "list_of_orders": [{"order": "the ground state's order (spins opposed in none of the Pd–Pd pairs at 6.37 Å, all at 6.48 Å and all at 6.53 Å)", "energy_meV_per_magnetic_atom": -9.0}, {"order": "spins opposed in none of the Pd–Pd pairs at 6.37 Å, all at 6.48 Å and none at 6.53 Å", "energy_meV_per_magnetic_atom": -8.8}, {"order": "spins opposed in all of the Pd–Pd pairs at 6.37 Å, half at 6.48 Å and none at 6.53 Å", "energy_meV_per_magnetic_atom": -5.3}, {"order": "spins opposed in all of the Pd–Pd pairs at 6.37 Å, half at 6.48 Å and all at 6.53 Å", "energy_meV_per_magnetic_atom": -4.7}, {"order": "parallel spins", "energy_meV_per_magnetic_atom": 0}]}, "structure": {"cell": {"a": 11.28, "b": 6.374, "c": 6.527, "beta": 124.07}, "sites": [["Na", "2a", 0, 0, 0], ["Na", "2b", 0, 0.5, 0], ["Na", "4e", 0.25, 0.25, 0], ["Pd", "2c", 0, 0, 0.5], ["In", "2d", 0, 0.5, 0.5], ["In", "4f", 0.25, 0.25, 0.5], ["O", "4i", 0.2524, 0, 0.7269], ["O", "4i", 0.2642, 0, 0.2842], ["O", "8j", 0.012, 0.2379, 0.2935]], "relaxed_in": "r²SCAN", "starting_structure": "a calculated one from the Alexandria database"}, "ground_state": {"method": "r²SCAN", "program": "dft", "energy_above_hull_meV_per_atom": 36}, "notes_on_the_results": {"notes": ["By their coarse meshes of k-points, the list's energies can be several meV off.", "Spins are parallel out to 6.37 Å, and opposed in all of the Pd–Pd pairs at 6.48 Å and in all at 6.53 Å. With its spins parallel, the net moment is 1.00 μB per formula unit, which counts the spin outside the spheres too.", "This is the lowest state found from seven collinear starts. The list's distances and energies, per Pd, are from rougher runs with fewer k-points, on the structure relaxed from parallel spins. With the full k-points, and relaxed only where that promised a gain, this state lies 8.9 meV per Pd below parallel spins. Relaxing this order promised next to no gain, so its structure is the one to which the parallel start relaxed. The list leaves out further states, from −1.6 up.", "Without a U, the gap in r²SCAN of a compound with moments on an open d shell can be several times too narrow."]}}